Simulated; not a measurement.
{"formula": "GeO", "space_group": "Pca2_1", "property": "band gap's change with temperature", "method": {"name": "the non-adiabatic theory of Allen, Heine and Cardona, with r²SCAN's electrons and harmonic phonons from displaced atoms in a supercell", "program": "VASP 6.6.1, with our DFT code for the Born charges, the electronic permittivity and the expansion's effect on the gap; UPET 0.3.1 for the learned potentials; phonopy 4.13.0 to test the phonons; and our own scripts for the force constants, the longest polar waves, Fröhlich's estimate and the expansion", "known_error": "In our tests on tetrahedral group IV, III–V and II–VI semiconductors, 12 slopes near 300 K were typically 12% off measurement, mostly too gentle, and 15 zero-point shifts 40% off (most against the values in Miglio et al., arXiv:2011.12765), mostly too large in size, but other crystals may err far more: in LiH the method missed nearly all of the gap's measured fall from 0 to 300 K."}, "notes": ["Each shift, and each change of the cell, is from the static crystal, whose atoms are at rest. A band edge's shift is positive upward in energy. The edges' wave vectors are the ground state's, and a real or warm crystal may order its valleys otherwise. Excitons, spin–orbit coupling and the phonons' anharmonicity are left out.", "The thermal expansion is by the quasi-harmonic approximation to first order, in the learned potential PET-OMAD, on a structure that the potential relaxed and DFT didn't. Its strains are put on the cell that is given, and DFT gives their effect on the gap.", "That expansion may be far off, as the learned potential that gives it has no dispersion, which layers, chains and molecules need.", "The phonons were calculated in one supercell, of 64 atoms and with one wave vector for its electrons, and interpolated to a mesh of 14×14×16, with a correction for longer polar waves.", "A broadening of the levels by 20 meV leaves the polar phonons' part of the slope unsure by about 20%, and usually too steep.", "The interpolation has the atoms' dipoles but not their quadrupoles, which overstates the piezoelectric coupling to sound, and can steepen the gap's fall by a few hundredths of a meV/K.", "The vibrations are calculated without rVV10, in the cell that was relaxed with it.", "In our tests on layered HfS₂ and MoSe₂, the gap's fall from 0 to 300 K at a fixed lattice was a fifth and a half of the measured one (PMC9502516 and PMC8978178), and the expansion made both misses larger.", "Fröhlich's binding, αħω, is what the field of the polar phonons alone would give a carrier at its band edge, and is only for comparison. Its mass is the square of the mean of √m over directions and over the edge's bands, a polar phonon's energy from the edge.", "A band edge's k is in the reciprocal vectors of the cell that is given.", "The remaining notes are on the crystal's structure and ground state.", "The gap in r²SCAN+rVV10 is typically 20 to 30% too narrow, by our tests."], "caution": "Some of these results are doubtful; see the notes after them.", "structure": {"cell": {"a": 5.054, "b": 5.268, "c": 4.739}, "sites": [["Ge", "4a", 0.0372, 0.22, 0], ["O", "4a", 0.1232, 0.0951, 0.369]], "relaxed_in": "r²SCAN+rVV10", "starting_structure": "a guess, made by putting other elements into another crystal's structure, and relaxing or resizing it with learned potentials"}, "values": {"slope_at_300_K_meV_per_K": null, "zero_point_shift_meV": null, "shift_at_300_K_meV": null, "change_from_0_to_300_K_meV": null, "band_gap_at_300_K_in_r²SCAN+rVV10_eV": null, "by_vibrations_at_a_fixed_lattice": {"slope_at_300_K_meV_per_K": -0.58, "zero_point_shift_meV": -243, "shift_at_300_K_meV": -357}, "valence_edge_at_a_fixed_lattice": {"at": "Γ", "slope_at_300_K_meV_per_K": 0.13, "zero_point_shift_meV": 94, "shift_at_300_K_meV": 119}, "conduction_edge_at_a_fixed_lattice": {"at": "a point near k = (0, 0.15, 0)", "slope_at_300_K_meV_per_K": -0.45, "zero_point_shift_meV": -149, "shift_at_300_K_meV": -239}, "frohlich_coupling": {"hole": 1.5, "electron": 1.3}, "frohlich_binding_meV": {"hole": 98, "electron": 91}, "frohlich_mass_m_e": {"hole": 1.1, "electron": 0.95}, "mean_electronic_permittivity": 5.1, "mean_static_permittivity": 10.0, "mean_polar_phonon_meV": 68, "mean_phonon_meV": 38, "rms_displacement_along_one_axis_pm": {"O": {"0 K": 5.9, "300 K": 10.8}, "Ge": {"0 K": 4.3, "300 K": 10.2}}}, "ground_state": {"method": "r²SCAN+rVV10", "program": "our DFT code", "energy_above_hull_meV_per_atom": 170, "band_gap_eV": 2.18, "magnetic_order": "none"}, "notes_on_the_results": {"notes": ["The expansion changes the volume by +0.99% at 0 K and +2.18% at 300 K, by which temperature it has changed a by +1.58%, b by −0.28% and c by +0.88%.", "That would move the gap by −65 meV at 0 K and −166 meV at 300 K, with a slope of −0.378 meV/K.", "With that expansion the gap's shifts at 0 and 300 K would be −309 and −524 meV, with a slope of −0.957 meV/K. Those totals are too unsure to be among the values, and the shifts at a fixed lattice aren't those of a real crystal.", "Halving that mesh moves the shifts at 0 and 300 K by 11 and 5 meV, and the slope by 0.06 meV/K.", "In VASP's runs for the vibrations, the gap between the wave vectors of the ground state's edges is 2.22 eV before any shift.", "The modes that slide and bend the layers are therefore rough, and so is the slope, which they feed."]}, "run_times": {"this_property": ["Our DFT code, r²SCAN single point (8 atoms, 108 k-points): 7 s on 4 vCPUs (AMD EPYC).", "Our DFT code, r²SCAN DFPT permittivity and Born charges with their ground state (8 atoms, 108 k-points, further k-points of its own for the field's response): 10 s on 16 vCPUs (AMD EPYC).", "The learned potential PET-OMAD, relaxation, and quasi-harmonic phonons in supercells (8-atom unit cell): 2.1 min on 4 vCPUs (AMD EPYC).", "Our DFT code, r²SCAN+rVV10 single point, 4 runs (8 atoms, 300 k-points): 10 to 14 s each on 4 vCPUs (AMD EPYC), summing to 47 s.", "Our DFT code, r²SCAN+rVV10 single point with band energies, 4 runs (8 atoms): from 10 s (72 k-points, bands at 36 k-points) to 13 s (96 k-points, bands at 68 k-points) on 4 vCPUs (AMD EPYC), summing to 45 s.", "Our DFT code, r²SCAN+rVV10 single point with band energies, 2 runs (8 atoms, 96 k-points, bands at 15 k-points): 7 s each on 4 vCPUs (AMD EPYC)."]}}